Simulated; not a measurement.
{"formula": "Y3Mg9Pd2", "space_group": "Immm", "property": "Bader charges", "method": {"name": "r²SCAN, with Bader's analysis of the density", "program": "our DFT code", "known_error": "In our tests on over 100 crystals, our DFT code's and VASP's mean charges of an element differed by 0.01 e in the median, and by about 0.3 e at most, in perchlorates, where our DFT code's match a calculation with all the electrons."}, "notes": ["Sites are numbered by element in the order of the structure's list, and are given only where an element's atoms differ by 0.05 e or more.", "A Bader charge is not an oxidation state: in a salt it's usually smaller, and in an alloy it also counts how the atoms share the space.", "Our own script averages the atoms' charges, and gives any maximum of the density on a bond between two like atoms of a non-metal or metalloid to those atoms.", "Electrons between the atoms, as in an electride, count as an atom's unless the density has a maximum there."], "caution": "Some of these results are doubtful; see the notes after them.", "structure": {"cell": {"a": 4.908, "b": 10.754, "c": 12.173}, "sites": [["Y", "2a", 0, 0, 0], ["Y", "4i", 0, 0, 0.2998], ["Mg", "2d", 0.5, 0, 0.5], ["Mg", "8l", 0, 0.278, 0.1308], ["Mg", "8l", 0, 0.3626, 0.3686], ["Pd", "4h", 0, 0.1525, 0.5]], "relaxed_in": "r²SCAN", "starting_structure": "a calculated one from the Alexandria database"}, "values": {"mean_charges_e": {"Y": 1.29, "Mg": null, "Pd": -3.46}, "charges_of_unlike_sites_e": {"Y1": 0.95, "Y2": 1.46}, "mean_basin_volumes_Å3": {"Y": 21.1, "Mg": 15.6, "Pd": 45.8}, "electrons_outside_the_atoms_per_formula_unit": null}, "ground_state": {"method": "r²SCAN", "program": "our DFT code", "energy_above_hull_meV_per_atom": 94, "magnetic_order": "none"}, "notes_on_the_results": {"notes": ["The density has maxima away from the nuclei, whose 2.74 electrons per formula unit belong to no atom.", "Some are so faint that a small change of the density could remove them. Mg has +0.64 e with them and about +0.34 without, so its charge is not settled.", "The basins leave out 8% of the cell, where the density is under 0.001 electrons per bohr³ or belongs to no atom."]}, "run_times": {"this_property": ["Our DFT code, r²SCAN single point with Bader charges (14 atoms, 320 k-points): 22 s on 16 vCPUs (AMD EPYC)."]}}